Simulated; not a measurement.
{"formula": "SnGe2O4", "space_group": "P4_2/mbc", "property": "relaxed structure and formation energy", "method": {"name": "r²SCAN", "program": "dft", "known_error": "On oxides and halides in our tests, it missed measured formation enthalpies by 0.07 eV per atom and volumes by 1% on average. Its competing phases and elements may have used any of our builds. Put on one zero, their energies agreed within 0.13 meV per atom in nine of ten, but about one magnetic run in fifty ended in another state."}, "notes": ["A learned potential took the relaxation's first steps, and DFT finished it. No distortion of lower symmetry was looked for, except any that an order of spins or orbitals brings, so the crystal may be unstable against one.", "The values with spin–orbit coupling rest on a further run, with no atom moved. All the others leave it out.", "The hull is built from a list of measured and predicted phases of these elements, in the same method. Most of those were relaxed by a learned potential and then loosely by DFT, which in a few left the potential's cell as it was.", "A label such as O1 counts that element's sites, in the structure's order.", "The formation energy is relative to grey Sn, diamond Ge and O₂ molecules.", "Our list of phases has no other structure of this formula, so none was compared.", "The gap in r²SCAN is typically 20 to 30% too narrow, by our tests."], "values": {"formation_energy_eV_per_atom": -1.438, "energy_above_hull_meV_per_atom": 142, "cohesive_energy_eV_per_atom": 4.64, "band_gap_eV": 2.03, "gap_is_direct": false, "least_direct_gap_eV": 2.09, "density_g_per_cm3": 5.16, "volume_Å3_per_atom": 15.08, "magnetic_order": "none", "formation_energy_with_spin_orbit_eV_per_atom": -1.433, "band_gap_with_spin_orbit_eV": 2.04, "least_direct_gap_with_spin_orbit_eV": 2.08, "dimensions_of_bonding": 3, "is_polar": false, "nearest_neighbours_Å": {"Ge–O": 1.98, "Sn–O": 2.06}, "neighbours": {"Sn": "6 O (4 at 2.06 and 2 at 2.08 Å) [SnO₆ octahedron, angles 85 to 95°]", "Ge": "3 O (1 at 1.98 and 2 at 1.99 Å) [GeO₃ trigonal pyramid]", "O1": "2 Ge at 1.99 Å and 1 Sn at 2.08 Å", "O2": "1 Ge at 1.98 Å and 2 Sn at 2.06 Å"}, "shortest_distances_of_other_pairs_Å": {"Sn–Sn": 3.04, "Sn–Ge": 3.4, "Ge–Ge": 3.64}, "lowest_mixture_of_other_formulas": [{"formula": "GeO2", "space_group": "P4_2/mnm", "share_of_atoms": 0.429, "formation_energy_eV_per_atom": -1.818, "structure_is_from": "the Materials Project"}, {"formula": "SnO2", "space_group": "P4_2/mnm", "share_of_atoms": 0.429, "formation_energy_eV_per_atom": -1.869, "structure_is_from": "the Materials Project"}, {"formula": "Ge", "share_of_atoms": 0.143}], "energy_above_that_mixture_meV_per_atom": 142}, "structure": {"cell": {"a": 8.339, "c": 6.073}, "sites": [["Sn", "4d", 0, 0.5, 0.25], ["Ge", "8h", 0.1585, 0.1711, 0], ["O", "8g", 0.3236, 0.8236, 0.25], ["O", "8h", 0.1082, 0.6269, 0]], "relaxed_in": "r²SCAN", "before_relaxation": {"source": "a guess, made by putting other elements into another crystal's structure, and relaxing or resizing it with learned potentials", "space_group": "P4_2/mbc", "cell": {"a": 8.326, "c": 6.079}, "sites": [["Sn", "4d", 0, 0.5, 0.25], ["Ge", "8h", 0.1587, 0.1705, 0], ["O", "8g", 0.3231, 0.8231, 0.25], ["O", "8h", 0.1089, 0.6269, 0]]}}, "notes_on_the_results": {"notes": ["Through its 6 O, Sn shares edges with 2 Sn, and corners with 8 Ge. Through its 3 O, Ge shares corners with 4 Sn and 2 Ge (Ge–O–Ge 133°).", "The relaxed crystal is itself among the listed phases, one built by analogy with a form of Pb₂SnO₄.", "No moments survive from a start with parallel spins.", "The band gap is indirect, from M to Γ. The least direct gap lies at Γ."]}, "run_times": {"relaxation_and_ground_state": ["The learned potential PET-MAD, first guess at the structure, which DFT may not use (28 atoms): 9 s on 4 vCPUs (Intel Xeon).", "r²SCAN single point, 3 runs (28 atoms): from 14 s (16 k-points) to 32 s (24 k-points, spin-polarised) on 4 vCPUs (AMD EPYC), summing to 77 s.", "r²SCAN relaxation (28 atoms, 24 k-points, 6 steps): 11 s on 16 vCPUs (AMD EPYC).", "r²SCAN single point with band energies, 2 runs (28 atoms, 24 k-points): 9 s (bands at 22 k-points) and 16 s (bands at 58 k-points) on 16 vCPUs (AMD EPYC).", "r²SCAN+SOC single point with band energies, 2 runs (28 atoms, 16 k-points, bands at 12 k-points): 23 to 25 s each on 16 vCPUs (AMD EPYC).", "Together these used 28 vCPU-minutes."]}}